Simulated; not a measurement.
{"series": "addition to dangling bonds, as the reaction changes (crystal: diamond; face: (001)-2×1; cover of the other sites: H; other atom's group: H; at a bare C atom)", "what_changes": "the reaction", "about": "These values are gathered from the members' own records, and the series may have further members that aren't given here. A pair of members is compared in the methods that have both. The methods disagree on it if two put it in opposite orders, each by more than any stated margin, and it's otherwise too close to tell if one is within that margin. Signs are counted likewise. A percentage is null where the mean size is within the margin. Agreement between methods doesn't show that they're right.", "quantities": [{"quantity": "the barrier from the lowest earlier minimum on the surface to the saddle, in eV", "methods_and_checks": ["Plane-wave PAW DFT on slabs in the DFT code, with no zero-point terms. A learned potential proposed the structures, r²SCAN+rVV10 converged them, and any other method is a single point on those. This sort of step missed our check against measurements. Against the measured activation energy of acetylene's sticking on Si(001), with zero-point terms added and the lowest of our mechanisms, r²SCAN+rVV10 was 0.50 eV too low (311% of its size). On the same structures the error was 0.48 eV (302%) in HSE06-D3(BJ), 0.41 eV (255%) in rev-vdW-DF2, 0.01 eV (6%) in RPBE. An apparent activation energy of sticking is only a rough measure of the saddle's energy from the gas. RPBE has no dispersion term, so can put a state that dispersion binds, as it does a large adsorbed molecule, far too high. The methods' agreement is therefore also counted without it. A value “on a cluster” is a hybrid's on the slab, corrected to the named method on a cluster that is cut from it, and so isn't independent of that hybrid's."], "members": [{"member": "C₂H₂(g) → C₂H₂*", "r²SCAN+rVV10": 0.22, "CCSD(T) on a cluster": 0.31, "HSE06-D3(BJ)": 0.28, "rev-vdW-DF2": 0.2, "RPBE": 0.46, "ωB97M-V": 0.31}, {"member": "C₂H₄(g) → C₂H₄*", "r²SCAN+rVV10": 0.1, "CCSD(T) on a cluster": 0.19, "HSE06-D3(BJ)": 0.14, "rev-vdW-DF2": 0.08, "RPBE": 0.35, "ωB97M-V": 0.19}, {"member": "SiH₂(g) → SiH₂*", "note": "A path with no barrier was found."}], "agreement": {"margin": 0.03, "all methods but CCSD(T) on a cluster and RPBE": {"on_each_member's_sign": {"agree": 2, "disagree": 0}, "on_each_pair's_order": {"agree": 1, "disagree": 0}}, "all methods": {"on_each_member's_sign": {"agree": 2, "disagree": 0}, "on_each_pair's_order": {"agree": 1, "disagree": 0}}, "HSE06-D3(BJ) against r²SCAN+rVV10": {"on_each_member's_sign": {"agree": 2, "disagree": 0}, "on_each_pair's_order": {"agree": 1, "disagree": 0}, "mean_difference": 0.05, "mean_absolute_difference_as_percent_of_the_mean_size": 31.3, "mean_absolute_difference_in_changes_between_members_as_percent_of_their_mean_size": 16.7}, "rev-vdW-DF2 against r²SCAN+rVV10": {"on_each_member's_sign": {"agree": 2, "disagree": 0}, "on_each_pair's_order": {"agree": 1, "disagree": 0}, "mean_difference": -0.02, "mean_absolute_difference_as_percent_of_the_mean_size": 12.5, "mean_absolute_difference_in_changes_between_members_as_percent_of_their_mean_size": 0.0}, "ωB97M-V against r²SCAN+rVV10": {"on_each_member's_sign": {"agree": 2, "disagree": 0}, "on_each_pair's_order": {"agree": 1, "disagree": 0}, "mean_difference": 0.09, "mean_absolute_difference_as_percent_of_the_mean_size": 56.2, "mean_absolute_difference_in_changes_between_members_as_percent_of_their_mean_size": 0.0}, "CCSD(T) on a cluster against r²SCAN+rVV10": {"on_each_member's_sign": {"agree": 2, "disagree": 0}, "on_each_pair's_order": {"agree": 1, "disagree": 0}, "mean_difference": 0.09, "mean_absolute_difference_as_percent_of_the_mean_size": 56.2, "mean_absolute_difference_in_changes_between_members_as_percent_of_their_mean_size": 0.0}, "RPBE against r²SCAN+rVV10": {"on_each_member's_sign": {"agree": 2, "disagree": 0}, "on_each_pair's_order": {"agree": 1, "disagree": 0}, "mean_difference": 0.245, "mean_absolute_difference_as_percent_of_the_mean_size": 153.1, "mean_absolute_difference_in_changes_between_members_as_percent_of_their_mean_size": 8.3}}}, {"quantity": "the largest rise on the whole way from the reactants to the products, any desorption included, in eV", "methods_and_checks": ["Plane-wave PAW DFT on slabs in the DFT code, with no zero-point terms. A learned potential proposed the structures, r²SCAN+rVV10 converged them, and any other method is a single point on those. This sort of step missed our check against measurements. Against the measured activation energy of acetylene's sticking on Si(001), with zero-point terms added and the lowest of our mechanisms, r²SCAN+rVV10 was 0.50 eV too low (311% of its size). On the same structures the error was 0.48 eV (302%) in HSE06-D3(BJ), 0.41 eV (255%) in rev-vdW-DF2, 0.01 eV (6%) in RPBE. An apparent activation energy of sticking is only a rough measure of the saddle's energy from the gas. RPBE has no dispersion term, so can put a state that dispersion binds, as it does a large adsorbed molecule, far too high. The methods' agreement is therefore also counted without it. A value “on a cluster” is a hybrid's on the slab, corrected to the named method on a cluster that is cut from it, and so isn't independent of that hybrid's."], "members": [{"member": "C₂H₂(g) → C₂H₂*", "r²SCAN+rVV10": 0.22, "CCSD(T) on a cluster": 0.31, "HSE06-D3(BJ)": 0.28, "rev-vdW-DF2": 0.2, "RPBE": 0.46, "ωB97M-V": 0.31}, {"member": "C₂H₄(g) → C₂H₄*", "r²SCAN+rVV10": 0.1, "CCSD(T) on a cluster": 0.19, "HSE06-D3(BJ)": 0.14, "rev-vdW-DF2": 0.08, "RPBE": 0.5, "ωB97M-V": 0.19}, {"member": "SiH₂(g) → SiH₂*", "note": "No saddle was found. Its own record lists a doubt.", "r²SCAN+rVV10": 0.0}], "agreement": {"margin": 0.03, "all methods but CCSD(T) on a cluster and RPBE": {"on_each_member's_sign": {"agree": 2, "disagree": 0}, "on_each_pair's_order": {"agree": 1, "disagree": 0}}, "all methods": {"on_each_member's_sign": {"agree": 2, "disagree": 0}, "on_each_pair's_order": {"agree": 0, "disagree": 1}}, "HSE06-D3(BJ) against r²SCAN+rVV10": {"on_each_member's_sign": {"agree": 2, "disagree": 0}, "on_each_pair's_order": {"agree": 1, "disagree": 0}, "mean_difference": 0.05, "mean_absolute_difference_as_percent_of_the_mean_size": 31.3, "mean_absolute_difference_in_changes_between_members_as_percent_of_their_mean_size": 16.7}, "rev-vdW-DF2 against r²SCAN+rVV10": {"on_each_member's_sign": {"agree": 2, "disagree": 0}, "on_each_pair's_order": {"agree": 1, "disagree": 0}, "mean_difference": -0.02, "mean_absolute_difference_as_percent_of_the_mean_size": 12.5, "mean_absolute_difference_in_changes_between_members_as_percent_of_their_mean_size": 0.0}, "ωB97M-V against r²SCAN+rVV10": {"on_each_member's_sign": {"agree": 2, "disagree": 0}, "on_each_pair's_order": {"agree": 1, "disagree": 0}, "mean_difference": 0.09, "mean_absolute_difference_as_percent_of_the_mean_size": 56.2, "mean_absolute_difference_in_changes_between_members_as_percent_of_their_mean_size": 0.0}, "CCSD(T) on a cluster against r²SCAN+rVV10": {"on_each_member's_sign": {"agree": 2, "disagree": 0}, "on_each_pair's_order": {"agree": 1, "disagree": 0}, "mean_difference": 0.09, "mean_absolute_difference_as_percent_of_the_mean_size": 56.2, "mean_absolute_difference_in_changes_between_members_as_percent_of_their_mean_size": 0.0}, "RPBE against r²SCAN+rVV10": {"on_each_member's_sign": {"agree": 2, "disagree": 0}, "on_each_pair's_order": {"agree": 0, "disagree": 1}, "mean_difference": 0.32, "mean_absolute_difference_as_percent_of_the_mean_size": 200.0, "mean_absolute_difference_in_changes_between_members_as_percent_of_their_mean_size": 133.3}}}, {"quantity": "the saddle's energy from the gas, in eV", "methods_and_checks": ["Plane-wave PAW DFT on slabs in the DFT code, with no zero-point terms. A learned potential proposed the structures, r²SCAN+rVV10 converged them, and any other method is a single point on those. This sort of step missed our check against measurements. Against the measured activation energy of acetylene's sticking on Si(001), with zero-point terms added and the lowest of our mechanisms, r²SCAN+rVV10 was 0.50 eV too low (311% of its size). On the same structures the error was 0.48 eV (302%) in HSE06-D3(BJ), 0.41 eV (255%) in rev-vdW-DF2, 0.01 eV (6%) in RPBE. An apparent activation energy of sticking is only a rough measure of the saddle's energy from the gas. RPBE has no dispersion term, so can put a state that dispersion binds, as it does a large adsorbed molecule, far too high. The methods' agreement is therefore also counted without it. A value “on a cluster” is a hybrid's on the slab, corrected to the named method on a cluster that is cut from it, and so isn't independent of that hybrid's."], "members": [{"member": "C₂H₂(g) → C₂H₂*", "r²SCAN+rVV10": -0.01, "CCSD(T) on a cluster": 0.06, "HSE06-D3(BJ)": 0.03, "rev-vdW-DF2": -0.03, "RPBE": 0.46, "ωB97M-V": 0.07}, {"member": "C₂H₄(g) → C₂H₄*", "r²SCAN+rVV10": -0.09, "CCSD(T) on a cluster": -0.02, "HSE06-D3(BJ)": -0.05, "rev-vdW-DF2": -0.09, "RPBE": 0.5, "ωB97M-V": -0.02}, {"member": "SiH₂(g) → SiH₂*", "note": "A path with no barrier was found."}], "agreement": {"margin": 0.03, "all methods but CCSD(T) on a cluster and RPBE": {"on_each_member's_sign": {"agree": 0, "disagree": 0, "too_close_to_tell": 2}, "on_each_pair's_order": {"agree": 1, "disagree": 0}}, "all methods": {"on_each_member's_sign": {"agree": 0, "disagree": 1, "too_close_to_tell": 1}, "on_each_pair's_order": {"agree": 0, "disagree": 1}}, "HSE06-D3(BJ) against r²SCAN+rVV10": {"on_each_member's_sign": {"agree": 1, "disagree": 0, "too_close_to_tell": 1}, "on_each_pair's_order": {"agree": 1, "disagree": 0}, "mean_difference": 0.04, "mean_absolute_difference_as_percent_of_the_mean_size": 80.0, "mean_absolute_difference_in_changes_between_members_as_percent_of_their_mean_size": 0.0}, "rev-vdW-DF2 against r²SCAN+rVV10": {"on_each_member's_sign": {"agree": 1, "disagree": 0, "too_close_to_tell": 1}, "on_each_pair's_order": {"agree": 1, "disagree": 0}, "mean_difference": -0.01, "mean_absolute_difference_as_percent_of_the_mean_size": 20.0, "mean_absolute_difference_in_changes_between_members_as_percent_of_their_mean_size": 25.0}, "ωB97M-V against r²SCAN+rVV10": {"on_each_member's_sign": {"agree": 0, "disagree": 0, "too_close_to_tell": 2}, "on_each_pair's_order": {"agree": 1, "disagree": 0}, "mean_difference": 0.075, "mean_absolute_difference_as_percent_of_the_mean_size": 150.0, "mean_absolute_difference_in_changes_between_members_as_percent_of_their_mean_size": 12.5}, "CCSD(T) on a cluster against r²SCAN+rVV10": {"on_each_member's_sign": {"agree": 0, "disagree": 0, "too_close_to_tell": 2}, "on_each_pair's_order": {"agree": 1, "disagree": 0}, "mean_difference": 0.07, "mean_absolute_difference_as_percent_of_the_mean_size": 140.0, "mean_absolute_difference_in_changes_between_members_as_percent_of_their_mean_size": 0.0}, "RPBE against r²SCAN+rVV10": {"on_each_member's_sign": {"agree": 0, "disagree": 1, "too_close_to_tell": 1}, "on_each_pair's_order": {"agree": 0, "disagree": 1}, "mean_difference": 0.53, "mean_absolute_difference_as_percent_of_the_mean_size": 1060.0, "mean_absolute_difference_in_changes_between_members_as_percent_of_their_mean_size": 150.0}}}, {"quantity": "the adsorption energy, in eV", "methods_and_checks": ["Plane-wave PAW DFT on slabs in the DFT code, with no zero-point terms. A learned potential proposed the structures, r²SCAN+rVV10 converged them, and any other method is a single point on those. This sort of step missed our check against measurements. Against the measured activation energy of acetylene's sticking on Si(001), with zero-point terms added and the lowest of our mechanisms, r²SCAN+rVV10 was 0.50 eV too low (311% of its size). On the same structures the error was 0.48 eV (302%) in HSE06-D3(BJ), 0.41 eV (255%) in rev-vdW-DF2, 0.01 eV (6%) in RPBE. An apparent activation energy of sticking is only a rough measure of the saddle's energy from the gas. RPBE has no dispersion term, so can put a state that dispersion binds, as it does a large adsorbed molecule, far too high. The methods' agreement is therefore also counted without it. A value “on a cluster” is a hybrid's on the slab, corrected to the named method on a cluster that is cut from it, and so isn't independent of that hybrid's."], "members": [{"member": "C₂H₂(g) → C₂H₂*", "r²SCAN+rVV10": -0.23, "CCSD(T) on a cluster": -0.24, "HSE06-D3(BJ)": -0.25, "rev-vdW-DF2": -0.23, "RPBE": 0.0, "ωB97M-V": -0.24}, {"member": "C₂H₄(g) → C₂H₄*", "r²SCAN+rVV10": -0.18, "CCSD(T) on a cluster": -0.21, "HSE06-D3(BJ)": -0.19, "rev-vdW-DF2": -0.17, "RPBE": 0.15, "ωB97M-V": -0.21}], "agreement": {"margin": 0.03, "all methods but CCSD(T) on a cluster and RPBE": {"on_each_member's_sign": {"agree": 2, "disagree": 0}, "on_each_pair's_order": {"agree": 0, "disagree": 0, "too_close_to_tell": 1}}, "all methods": {"on_each_member's_sign": {"agree": 0, "disagree": 1, "too_close_to_tell": 1}, "on_each_pair's_order": {"agree": 0, "disagree": 0, "too_close_to_tell": 1}}, "HSE06-D3(BJ) against r²SCAN+rVV10": {"on_each_member's_sign": {"agree": 2, "disagree": 0}, "on_each_pair's_order": {"agree": 1, "disagree": 0}, "mean_difference": -0.015, "mean_absolute_difference_as_percent_of_the_mean_size": 7.3, "mean_absolute_difference_in_changes_between_members_as_percent_of_their_mean_size": 20.0}, "rev-vdW-DF2 against r²SCAN+rVV10": {"on_each_member's_sign": {"agree": 2, "disagree": 0}, "on_each_pair's_order": {"agree": 1, "disagree": 0}, "mean_difference": 0.005, "mean_absolute_difference_as_percent_of_the_mean_size": 2.4, "mean_absolute_difference_in_changes_between_members_as_percent_of_their_mean_size": 20.0}, "ωB97M-V against r²SCAN+rVV10": {"on_each_member's_sign": {"agree": 2, "disagree": 0}, "on_each_pair's_order": {"agree": 0, "disagree": 0, "too_close_to_tell": 1}, "mean_difference": -0.02, "mean_absolute_difference_as_percent_of_the_mean_size": 9.8, "mean_absolute_difference_in_changes_between_members_as_percent_of_their_mean_size": 40.0}, "CCSD(T) on a cluster against r²SCAN+rVV10": {"on_each_member's_sign": {"agree": 2, "disagree": 0}, "on_each_pair's_order": {"agree": 0, "disagree": 0, "too_close_to_tell": 1}, "mean_difference": -0.02, "mean_absolute_difference_as_percent_of_the_mean_size": 9.8, "mean_absolute_difference_in_changes_between_members_as_percent_of_their_mean_size": 40.0}, "RPBE against r²SCAN+rVV10": {"on_each_member's_sign": {"agree": 0, "disagree": 1, "too_close_to_tell": 1}, "on_each_pair's_order": {"agree": 1, "disagree": 0}, "mean_difference": 0.28, "mean_absolute_difference_as_percent_of_the_mean_size": 136.6, "mean_absolute_difference_in_changes_between_members_as_percent_of_their_mean_size": 200.0}}}, {"quantity": "the reaction energy, in eV", "methods_and_checks": ["Plane-wave PAW DFT on slabs in the DFT code, with no zero-point terms. A learned potential proposed the structures, r²SCAN+rVV10 converged them, and any other method is a single point on those. This sort of step missed our check against measurements. Against the measured activation energy of acetylene's sticking on Si(001), with zero-point terms added and the lowest of our mechanisms, r²SCAN+rVV10 was 0.50 eV too low (311% of its size). On the same structures the error was 0.48 eV (302%) in HSE06-D3(BJ), 0.41 eV (255%) in rev-vdW-DF2, 0.01 eV (6%) in RPBE. An apparent activation energy of sticking is only a rough measure of the saddle's energy from the gas. RPBE has no dispersion term, so can put a state that dispersion binds, as it does a large adsorbed molecule, far too high. The methods' agreement is therefore also counted without it. A value “on a cluster” is a hybrid's on the slab, corrected to the named method on a cluster that is cut from it, and so isn't independent of that hybrid's."], "members": [{"member": "C₂H₂(g) → C₂H₂*", "r²SCAN+rVV10": -1.5, "CCSD(T) on a cluster": -1.42, "HSE06-D3(BJ)": -1.56, "rev-vdW-DF2": -1.4, "RPBE": -0.73, "ωB97M-V": -1.45}, {"member": "C₂H₄(g) → C₂H₄*", "r²SCAN+rVV10": -1.14, "CCSD(T) on a cluster": -1.16, "HSE06-D3(BJ)": -1.19, "rev-vdW-DF2": -1.02, "RPBE": -0.25, "ωB97M-V": -1.19}, {"member": "SiH₂(g) → SiH₂*", "note": "Its own record lists a doubt.", "r²SCAN+rVV10": -3.06, "CCSD(T) on a cluster": -2.95, "HSE06-D3(BJ)": -3.14, "rev-vdW-DF2": -2.89, "RPBE": -2.26, "ωB97M-V": -2.88}], "agreement": {"margin": 0.03, "all methods but CCSD(T) on a cluster and RPBE": {"on_each_member's_sign": {"agree": 3, "disagree": 0}, "on_each_pair's_order": {"agree": 3, "disagree": 0}}, "all methods": {"on_each_member's_sign": {"agree": 3, "disagree": 0}, "on_each_pair's_order": {"agree": 3, "disagree": 0}}, "HSE06-D3(BJ) against r²SCAN+rVV10": {"on_each_member's_sign": {"agree": 3, "disagree": 0}, "on_each_pair's_order": {"agree": 3, "disagree": 0}, "mean_difference": -0.0633, "mean_absolute_difference_as_percent_of_the_mean_size": 3.3, "mean_absolute_difference_in_changes_between_members_as_percent_of_their_mean_size": 1.6}, "rev-vdW-DF2 against r²SCAN+rVV10": {"on_each_member's_sign": {"agree": 3, "disagree": 0}, "on_each_pair's_order": {"agree": 3, "disagree": 0}, "mean_difference": 0.13, "mean_absolute_difference_as_percent_of_the_mean_size": 6.8, "mean_absolute_difference_in_changes_between_members_as_percent_of_their_mean_size": 3.6}, "ωB97M-V against r²SCAN+rVV10": {"on_each_member's_sign": {"agree": 3, "disagree": 0}, "on_each_pair's_order": {"agree": 3, "disagree": 0}, "mean_difference": 0.06, "mean_absolute_difference_as_percent_of_the_mean_size": 4.9, "mean_absolute_difference_in_changes_between_members_as_percent_of_their_mean_size": 12.0}, "CCSD(T) on a cluster against r²SCAN+rVV10": {"on_each_member's_sign": {"agree": 3, "disagree": 0}, "on_each_pair's_order": {"agree": 3, "disagree": 0}, "mean_difference": 0.0567, "mean_absolute_difference_as_percent_of_the_mean_size": 3.7, "mean_absolute_difference_in_changes_between_members_as_percent_of_their_mean_size": 6.8}, "RPBE against r²SCAN+rVV10": {"on_each_member's_sign": {"agree": 3, "disagree": 0}, "on_each_pair's_order": {"agree": 3, "disagree": 0}, "mean_difference": 0.82, "mean_absolute_difference_as_percent_of_the_mean_size": 43.2, "mean_absolute_difference_in_changes_between_members_as_percent_of_their_mean_size": 6.2}}}]}